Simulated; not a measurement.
{"formula": "Sc2MnIn", "space_group": "P4/mmm", "property": "Bader charges", "method": {"name": "r²SCAN, with Bader's analysis of the density", "program": "our DFT code", "known_error": "In our tests on over 100 crystals, our DFT code's and VASP's mean charges of an element differed by 0.01 e in the median, and by about 0.3 e at most, in perchlorates, where our DFT code's match a calculation with all the electrons."}, "notes": ["A Bader charge is not an oxidation state: in a salt it's usually smaller, and in an alloy it also counts how the atoms share the space.", "Our own script averages the atoms' charges, and gives any maximum of the density on a bond between two like atoms of a non-metal or metalloid to those atoms.", "Electrons between the atoms, as in an electride, count as an atom's unless the density has a maximum there.", "The remaining notes are on the crystal's structure and ground state.", "r²SCAN can give a metal moments that are too large, or that the real one lacks, and can choose the wrong order."], "caution": "The crystal's structure or ground state is in some doubt; see the notes after the results.", "values": {"mean_charges_e": {"Sc": 1.3, "Mn": -1.3, "In": -1.31}, "mean_basin_volumes_Å3": {"Sc": 13.3, "Mn": 26.0, "In": 31.1}}, "structure": {"cell": {"a": 3.425, "c": 7.129}, "sites": [["Sc", "2g", 0, 0, 0.2303], ["Mn", "1c", 0.5, 0.5, 0], ["In", "1d", 0.5, 0.5, 0.5]], "relaxed_in": "r²SCAN", "starting_structure": "a calculated one from the Alexandria database"}, "ground_state": {"method": "r²SCAN", "program": "our DFT code", "energy_above_hull_meV_per_atom": 35, "magnetic_order": "ferromagnetic", "kind_of_order_is_decided_in_this_method": false}, "notes_on_the_results": {"notes": ["The remaining notes are on the crystal's structure and ground state.", "The magnetic order is undecided, since the lowest states are too close to rank with confidence."]}, "run_times": {"this_property": ["Our DFT code, r²SCAN single point with Bader charges (4 atoms, 2,700 k-points, spin-polarised): 76 s on 4 vCPUs (Intel Xeon)."]}}